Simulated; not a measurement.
{"formula": "Ca5Ge3O11", "space_group": "P-1", "property": "core-level shift in X-ray photoemission", "of": {"line": "Ca 2p", "reference": "calcium, in space group 225"}, "method": {"name": "r²SCAN without spin–orbit coupling, with a core electron taken out of one atom in a supercell of 76 atoms, and the valence electrons relaxed (ΔSCF). Our own script subtracts the reference crystal's result", "program": "VASP 6.6.1, with our DFT code and pydefect 0.10.1 for a charged supercell's images", "known_error": "In our tests on 16 lines of oxides with a gap, 11 shifts were 0.4 to 1.5 eV above the measured ones, by 1.1 on average, and the others, which were Ti's and those of the narrow-gap Bi₂O₂Se, were up to 0.8 below them."}, "notes": ["The hole leaves the supercell charged. The screening part includes a correction of +0.63 eV for its periodic images, with the electrons' permittivity of 3.1 to 3.2 that our DFT code gives in r²SCAN.", "Counted from the valence band's top, as the known error's measurements of such crystals are too, a shift tells as much of that top as of the atom's charge. Counted from the Fermi level, as most spectra are, the line would lie higher by up to that top's real distance from the conduction band. The top is r²SCAN's, whose error differs between kinds of state, so a small shift between two crystals with unlike tops may be the functional's.", "The sites of Ca are numbered as the structure lists them, and a value without a site is the mean over its atoms.", "A positive shift is a higher binding energy than the reference's. The initial-state part is from the level's depth in the ground state, and the screening part is positive where the hole is screened less well than in the reference. Satellites, vibrations and surfaces are left out.", "The level's depth is from the crystal's own cell, and the screening part from two runs of the supercell with the same settings, with the hole and without. There the hole's atom is a species of its own, and the others may have softer PAW files.", "The reference was calculated at its measured structure.", "The remaining notes are on the crystal's structure and ground state.", "The gap in r²SCAN is typically 20 to 30% too narrow, by our tests."], "structure": {"cell": {"a": 6.96, "b": 6.981, "c": 11.019, "alpha": 85.45, "beta": 84.47, "gamma": 77.53}, "sites": [["Ca", "2i", 0.0032, 0.0325, 0.2431], ["Ca", "2i", 0.0747, 0.4506, 0.7536], ["Ca", "2i", 0.2887, 0.7009, 0.0044], ["Ca", "2i", 0.318, 0.6743, 0.4931], ["Ca", "2i", 0.4596, 0.0947, 0.7681], ["Ge", "2i", 0.1939, 0.1828, 0.4636], ["Ge", "2i", 0.2059, 0.2142, 0.0159], ["Ge", "2i", 0.4542, 0.4263, 0.2675], ["O", "2i", 0.0107, 0.6859, 0.8946], ["O", "2i", 0.0251, 0.7118, 0.6051], ["O", "2i", 0.1319, 0.1533, 0.8766], ["O", "2i", 0.1645, 0.1579, 0.621], ["O", "2i", 0.248, 0.5779, 0.2117], ["O", "2i", 0.2834, 0.9664, 0.3873], ["O", "2i", 0.2924, 0.9941, 0.1025], ["O", "2i", 0.3658, 0.3414, 0.4237], ["O", "2i", 0.3742, 0.3612, 0.9633], ["O", "2i", 0.3991, 0.7788, 0.7956], ["O", "2i", 0.4085, 0.4274, 0.6696]], "relaxed_in": "r²SCAN", "starting_structure": "a measured one from the Crystallography Open Database"}, "values": {"binding_energy_from_the_valence_band_top_eV": 344.18, "binding_energy_shift_eV": -2.02, "initial_state_part_eV": -4.88, "screening_part_eV": 2.85, "binding_energy_from_the_valence_band_top_by_site_eV": {"Ca1": 344.17, "Ca2": 343.94, "Ca3": 343.81, "Ca4": 344.76, "Ca5": 344.2}, "binding_energy_shift_by_site_eV": {"Ca1": -2.03, "Ca2": -2.25, "Ca3": -2.39, "Ca4": -1.44, "Ca5": -2.0}, "initial_state_part_by_site_eV": {"Ca1": -4.86, "Ca2": -5.14, "Ca3": -5.3, "Ca4": -4.24, "Ca5": -4.86}, "screening_part_by_site_eV": {"Ca1": 2.83, "Ca2": 2.89, "Ca3": 2.9, "Ca4": 2.8, "Ca5": 2.85}, "counted_from": "the valence band's top", "reference_counted_from": "the Fermi level"}, "ground_state": {"method": "r²SCAN", "program": "our DFT code", "energy_above_hull_meV_per_atom": 10, "magnetic_order": "none"}, "run_times": {"this_property": ["Our DFT code, r²SCAN DFPT permittivity and Born charges with their ground state (38 atoms, 18 k-points, further k-points of its own for the field's response): 39 s on 16 vCPUs (AMD EPYC).", "pydefect, image-charge correction: 2 s on 4 vCPUs (Intel Xeon).", "Its runs, timed or not, include those on its reference."]}}